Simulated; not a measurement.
{"material": "β-Al₀.₅In₀.₂₅Ga₁.₂₅O₃/β-Al₀.₅Ga₁.₅O₃ on β-Al₁.₅In₀.₅O₃(010)", "family": "junctions of β-Ga₂O₃'s alloys", "design": {"substrate": "beta-Al1.5In0.5O3", "face": "010", "first": "beta-Al0.5In0.25Ga1.25O3", "second": "beta-Al0.5Ga1.5O3"}, "junction": "β-Al₀.₅In₀.₂₅Ga₁.₂₅O₃/β-Al₀.₅Ga₁.₅O₃ on β-Al₁.₅In₀.₅O₃(010)", "structure": "β-gallia", "substrate": "β-Al₁.₅In₀.₅O₃", "face": "(010)", "method": {"program": "dft", "version": "0.2.0 for most permittivities and relaxations of superlattices", "settings": "PAW at 520 eV. Each layer is relaxed in r²SCAN as a strained bulk crystal. Its band edges are those of a dielectric-dependent hybrid, which is PBE0 with its share of exact exchange set once to the inverse of the layer's electronic permittivity in r²SCAN. r²SCAN adds the shifts from a finer k-mesh and from spin–orbit coupling. The potentials at the atoms of an r²SCAN superlattice line up the two layers, whose middles are held while the interfaces relax, and the barriers are the mean of its two interfaces'."}, "check_against_measurements": {"summary": "The barrier for electrons was compared with 10 measured junctions of β-(Al,Ga)₂O₃ on β-Ga₂O₃ (Bhuiyan et al., 2020, 2021 and 2023; Wakabayashi et al., 2018), each a valence offset from photoemission plus measured gaps, with up to 52% Al, which was rounded to eighths. Its mean error was 0.07 eV in a value and 0.12 eV in a change between two junctions, but nine of the ten come from one laboratory and are uncertain by 0.15 to 0.2 eV, and four are on (100), which isn't offered here since its calculated value depends by up to 0.2 eV on where the alloy's cell is cut. The barrier for holes, on which the type of alignment rests, failed its check, and the face's effect, alloys with In or more Al, other substrates and the gaps are unchecked.", "properties": {"barrier for electrons": {"bar": "met", "least_change_taken_as_resolved": "0.2 eV"}}, "failed": {"barrier for holes": "an error in a change of 0.133 eV, against a bar of 0.06 and 0.125 for predicting no change"}}, "warnings": "An alloy is one small ordered cell, the interfaces are undoped, and the atoms don't vibrate. Whether a layer could be grown, or would relax its strain, separate or take another structure, is untested.", "definitions": "The barrier for electrons is the second layer's conduction edge less the first's, and that for holes is the first's valence edge less the second's. Of the four methods, the last is the result, and the only one that the check against measurements speaks of. The substrate only sets the lattice in the plane. Strain is positive under tension, against a lattice that in an alloy is interpolated linearly between calculated ones.", "barriers_from_the_first_layer_into_the_second_eV": {"r²SCAN": {"electrons": 0.216, "holes": 0.035}, "HSE06": {"electrons": 0.233, "holes": 0.042}, "dielectric-dependent hybrid": {"electrons": 0.245, "holes": 0.058}, "that hybrid with spin–orbit coupling": {"electrons": 0.245, "holes": 0.058}}, "calculated_alignment": "between straddling and staggered, as one barrier is under 0.1 eV", "layers": [{"material": "β-Al₀.₅In₀.₂₅Ga₁.₂₅O₃", "is_an_ordered_model_of_an_alloy": true, "strains_along_the_cell_vectors_in_the_plane_percent": [-0.72, -0.33], "principal_strains_in_the_plane_percent": [-0.84, -0.07], "strain_along_the_growth_percent": -0.03, "mean_bonds_A": {"In–O": 2.129, "Ga–O": 1.994, "Al–O": 1.953, "Ga–O in tetrahedra": 1.842}, "electronic_permittivity_r2scan": 3.59, "share_of_exact_exchange": 0.279, "orbitals_of_the_edges_r2scan": {"valence": {"O 2p": 0.983, "Ga 3d": 0.01}, "conduction": {"O 2s": 0.296, "O 2p": 0.066, "In 5s": 0.134, "Ga 4s": 0.417, "Ga 4p": 0.006, "Al 3s": 0.076}}, "gap_eV": {"r²SCAN": 3.042, "HSE06": 4.147, "dielectric-dependent hybrid": 5.164, "that hybrid with spin–orbit coupling": 5.165}, "structure_before_relaxing_A": {"symbols": ["O", "O", "O", "O", "O", "O", "O", "O", "O", "O", "O", "O", "In", "Ga", "Al", "Al", "Ga", "Ga", "Ga", "Ga"], "cell": [[5.772, 0.0, 0.0], [-2.766416, 11.967415, 0.0], [0.0, 0.0, 3.062327]], "positions": [[0.178461, 1.974624, 0.0], [2.771046, 2.070363, 0.0], [0.111262, 5.935838, 0.0], [2.894322, 6.031577, 0.0], [0.234538, 9.897053, 0.0], [2.827123, 9.992792, 0.0], [4.27753, 0.04787, 1.531163], [1.617746, 3.913345, 1.531163], [4.210331, 4.009084, 1.531163], [-1.204747, 7.958331, 1.531163], [1.387838, 8.054071, 1.531163], [-1.271946, 11.919546, 1.531163], [3.019011, 4.068921, 0.0], [-0.013426, 7.898494, 0.0], [1.369781, 1.914786, 1.531163], [1.635803, 10.052629, 1.531163], [4.339763, 1.077067, 0.0], [-1.334178, 10.890348, 0.0], [0.04903, 4.90664, 1.531163], [2.956555, 7.060775, 1.531163]]}, "structure_after_relaxing_A": {"symbols": ["O", "O", "O", "O", "O", "O", "O", "O", "O", "O", "O", "O", "In", "Ga", "Al", "Al", "Ga", "Ga", "Ga", "Ga"], "cell": [[5.772, 0.0, 0.0], [-2.766416, 11.967415, 0.0], [0.0, 0.0, 3.053109]], "positions": [[0.171809, 1.810288, 0.0], [2.675808, 1.897706, 0.0], [0.181866, 6.014637, 0.0], [2.946693, 6.194061, 0.0], [0.265104, 9.949317, 0.0], [2.777436, 10.023862, 0.0], [4.266197, -0.047169, 1.526554], [1.480018, 3.764707, 1.526554], [4.372297, 3.967976, 1.526554], [-1.148231, 8.035661, 1.526554], [1.420846, 8.184318, 1.526554], [-1.321765, 11.905111, 1.526554], [2.983917, 4.059892, 0.0], [0.043021, 7.973204, 0.0], [1.298244, 1.787594, 1.526554], [1.621227, 10.091462, 1.526554], [4.304258, 0.979002, 0.0], [-1.36424, 10.882206, 0.0], [0.083118, 4.985362, 1.526554], [2.998221, 7.214957, 1.526554]]}}, {"material": "β-Al₀.₅Ga₁.₅O₃", "is_an_ordered_model_of_an_alloy": true, "strains_along_the_cell_vectors_in_the_plane_percent": [0.19, 1.16], "principal_strains_in_the_plane_percent": [-0.06, 1.78], "strain_along_the_growth_percent": -0.9, "mean_bonds_A": {"Al–O": 1.945, "Ga–O": 1.995, "Ga–O in tetrahedra": 1.847}, "electronic_permittivity_r2scan": 3.56, "share_of_exact_exchange": 0.281, "orbitals_of_the_edges_r2scan": {"valence": {"O 2p": 0.983, "Ga 3d": 0.01}, "conduction": {"O 2s": 0.304, "O 2p": 0.047, "Al 3s": 0.074, "Ga 4s": 0.56, "Ga 4p": 0.014}}, "gap_eV": {"r²SCAN": 3.293, "HSE06": 4.422, "dielectric-dependent hybrid": 5.467, "that hybrid with spin–orbit coupling": 5.468}, "structure_before_relaxing_A": {"symbols": ["O", "O", "O", "O", "O", "O", "O", "O", "O", "O", "O", "O", "Al", "Al", "Ga", "Ga", "Ga", "Ga", "Ga", "Ga"], "cell": [[5.772, 0.0, 0.0], [-2.766416, 11.967415, 0.0], [0.0, 0.0, 2.991689]], "positions": [[0.178461, 1.974624, 0.0], [2.771046, 2.070363, 0.0], [0.111262, 5.935838, 0.0], [2.894322, 6.031577, 0.0], [0.234538, 9.897053, 0.0], [2.827123, 9.992792, 0.0], [4.27753, 0.04787, 1.495844], [1.617746, 3.913345, 1.495844], [4.210331, 4.009084, 1.495844], [-1.204747, 7.958331, 1.495844], [1.387838, 8.054071, 1.495844], [-1.271946, 11.919546, 1.495844], [3.019011, 4.068921, 0.0], [-0.013426, 7.898494, 0.0], [1.369781, 1.914786, 1.495844], [1.635803, 10.052629, 1.495844], [4.339763, 1.077067, 0.0], [-1.334178, 10.890348, 0.0], [0.04903, 4.90664, 1.495844], [2.956555, 7.060775, 1.495844]]}, "structure_after_relaxing_A": {"symbols": ["O", "O", "O", "O", "O", "O", "O", "O", "O", "O", "O", "O", "Al", "Al", "Ga", "Ga", "Ga", "Ga", "Ga", "Ga"], "cell": [[5.772, 0.0, 0.0], [-2.766416, 11.967415, 0.0], [0.0, 0.0, 2.979802]], "positions": [[0.175509, 1.991328, 0.0], [2.806926, 2.151566, 0.0], [0.10318, 5.99432, 0.0], [2.902404, 5.973095, 0.0], [0.198658, 9.815849, 0.0], [2.830075, 9.976087, -0.0], [4.273769, 0.023137, 1.489901], [1.646821, 3.949729, 1.489901], [4.175203, 4.066137, 1.489901], [-1.169619, 7.901279, 1.489901], [1.358763, 8.017686, 1.489901], [-1.268184, 11.944279, 1.489901], [3.008818, 4.107579, 0.0], [-0.003234, 7.859837, 0.0], [1.402779, 1.937802, 1.489901], [1.602805, 10.029614, 1.489901], [4.347768, 1.091275, 0.0], [-1.342184, 10.876141, 0.0], [0.035186, 4.922691, 1.489901], [2.970398, 7.044724, 1.489901]]}}], "superlattice": {"thicknesses_A": {"β-Al₀.₅Ga₁.₅O₃": 10.4, "β-Al₀.₅In₀.₂₅Ga₁.₂₅O₃": 10.7}, "atoms_held": [2, 5, 9, 12, 16, 19, 22, 25, 29, 32, 36, 39, 44, 47, 50, 53, 58, 61, 64, 67, 71, 74, 78, 81, 85, 88, 93, 96, 100, 103, 107, 110, 113, 116, 121, 124, 127, 130, 135, 138], "structure_before_relaxing_A": {"symbols": ["O", "O", "O", "O", "O", "O", "O", "O", "O", "O", "O", "O", "O", "O", "O", "O", "O", "O", "O", "O", "O", "O", "O", "O", "O", "O", "O", "O", "O", "O", "O", "O", "O", "O", "O", "O", "O", "O", "O", "O", "O", "O", "Al", "Al", "Al", "Al", "Al", "Al", "Al", "Ga", "Ga", "Ga", "Ga", "Ga", "Ga", "Ga", "Ga", "Ga", "Ga", "Ga", "Ga", "Ga", "Ga", "Ga", "Ga", "Ga", "Ga", "Ga", "Ga", "Ga", "O", "O", "O", "O", "O", "O", "O", "O", "O", "O", "O", "O", "O", "O", "O", "O", "O", "O", "O", "O", "O", "O", "O", "O", "O", "O", "O", "O", "O", "O", "O", "O", "O", "O", "O", "O", "O", "O", "O", "O", "O", "O", "In", "In", "In", "Ga", "Ga", "Ga", "Ga", "Al", "Al", "Al", "Al", "Al", "Al", "Al", "Ga", "Ga", "Ga", "Ga", "Ga", "Ga", "Ga", "Ga", "Ga", "Ga", "Ga", "Ga", "Ga", "Ga"], "cell": [[5.772, 0.0, 0.0], [-2.766416, 11.967415, 0.0], [0.0, 0.0, 21.115189]], "positions": [[0.175509, 1.991328, 0.0], [0.175509, 1.991328, 2.979802], [0.175509, 1.991328, 5.959604], [0.175509, 1.991328, 8.939406], [2.806926, 2.151566, 2.979802], [2.806926, 2.151566, 5.959604], [2.806926, 2.151566, 8.939406], [0.10318, 5.99432, 0.0], [0.10318, 5.99432, 2.979802], [0.10318, 5.99432, 5.959604], [0.10318, 5.99432, 8.939406], [2.902404, 5.973095, 2.979802], [2.902404, 5.973095, 5.959604], [2.902404, 5.973095, 8.939406], [0.198658, 9.815849, 0.0], [0.198658, 9.815849, 2.979802], [0.198658, 9.815849, 5.959604], [0.198658, 9.815849, 8.939406], [2.830075, 9.976087, 2.979802], [2.830075, 9.976087, 5.959604], [2.830075, 9.976087, 8.939406], [4.273769, 0.023137, 1.489901], [4.273769, 0.023137, 4.469703], [4.273769, 0.023137, 7.449505], [1.646821, 3.949729, 1.489901], [1.646821, 3.949729, 4.469703], [1.646821, 3.949729, 7.449505], [1.646821, 3.949729, 10.429307], [4.175203, 4.066137, 1.489901], [4.175203, 4.066137, 4.469703], [4.175203, 4.066137, 7.449505], [-1.169619, 7.901279, 1.489901], [-1.169619, 7.901279, 4.469703], [-1.169619, 7.901279, 7.449505], [-1.169619, 7.901279, 10.429307], [1.358763, 8.017686, 1.489901], [1.358763, 8.017686, 4.469703], [1.358763, 8.017686, 7.449505], [-1.268184, 11.944279, 1.489901], [-1.268184, 11.944279, 4.469703], [-1.268184, 11.944279, 7.449505], [-1.268184, 11.944279, 10.429307], [3.008818, 4.107579, 0.0], [3.008818, 4.107579, 2.979802], [3.008818, 4.107579, 5.959604], [3.008818, 4.107579, 8.939406], [-0.003234, 7.859837, 2.979802], [-0.003234, 7.859837, 5.959604], [-0.003234, 7.859837, 8.939406], [1.402779, 1.937802, 1.489901], [1.402779, 1.937802, 4.469703], [1.402779, 1.937802, 7.449505], [1.602805, 10.029614, 1.489901], [1.602805, 10.029614, 4.469703], [1.602805, 10.029614, 7.449505], [1.602805, 10.029614, 10.429307], [4.347768, 1.091275, 0.0], [4.347768, 1.091275, 2.979802], [4.347768, 1.091275, 5.959604], [4.347768, 1.091275, 8.939406], [-1.342184, 10.876141, 2.979802], [-1.342184, 10.876141, 5.959604], [-1.342184, 10.876141, 8.939406], [0.035186, 4.922691, 1.489901], [0.035186, 4.922691, 4.469703], [0.035186, 4.922691, 7.449505], [2.970398, 7.044724, 1.489901], [2.970398, 7.044724, 4.469703], [2.970398, 7.044724, 7.449505], [2.970398, 7.044724, 10.429307], [0.171809, 1.810288, 11.955862], [0.171809, 1.810288, 15.008971], [0.171809, 1.810288, 18.06208], [2.675808, 1.897706, 11.955862], [2.675808, 1.897706, 15.008971], [2.675808, 1.897706, 18.06208], [2.675808, 1.897706, 0.0], [0.181866, 6.014637, 11.955862], [0.181866, 6.014637, 15.008971], [0.181866, 6.014637, 18.06208], [2.946693, 6.194061, 11.955862], [2.946693, 6.194061, 15.008971], [2.946693, 6.194061, 18.06208], [2.946693, 6.194061, 0.0], [0.265104, 9.949317, 11.955862], [0.265104, 9.949317, 15.008971], [0.265104, 9.949317, 18.06208], [2.777436, 10.023862, 11.955862], [2.777436, 10.023862, 15.008971], [2.777436, 10.023862, 18.06208], [2.777436, 10.023862, 0.0], [1.499781, 11.920246, 10.429307], [1.499781, 11.920246, 13.482416], [1.499781, 11.920246, 16.535525], [1.499781, 11.920246, 19.588634], [1.480018, 3.764707, 13.482416], [1.480018, 3.764707, 16.535525], [1.480018, 3.764707, 19.588634], [4.372297, 3.967976, 10.429307], [4.372297, 3.967976, 13.482416], [4.372297, 3.967976, 16.535525], [4.372297, 3.967976, 19.588634], [-1.148231, 8.035661, 13.482416], [-1.148231, 8.035661, 16.535525], [-1.148231, 8.035661, 19.588634], [1.420846, 8.184318, 10.429307], [1.420846, 8.184318, 13.482416], [1.420846, 8.184318, 16.535525], [1.420846, 8.184318, 19.588634], [-1.321765, 11.905111, 13.482416], [-1.321765, 11.905111, 16.535525], [-1.321765, 11.905111, 19.588634], [2.983917, 4.059892, 11.955862], [2.983917, 4.059892, 15.008971], [2.983917, 4.059892, 18.06208], [0.043021, 7.973204, 11.955862], [0.043021, 7.973204, 15.008971], [0.043021, 7.973204, 18.06208], [0.043021, 7.973204, 0.0], [1.298244, 1.787594, 10.429307], [1.298244, 1.787594, 13.482416], [1.298244, 1.787594, 16.535525], [1.298244, 1.787594, 19.588634], [1.621227, 10.091462, 13.482416], [1.621227, 10.091462, 16.535525], [1.621227, 10.091462, 19.588634], [4.304258, 0.979002, 11.955862], [4.304258, 0.979002, 15.008971], [4.304258, 0.979002, 18.06208], [-1.36424, 10.882206, 11.955862], [-1.36424, 10.882206, 15.008971], [-1.36424, 10.882206, 18.06208], [-1.36424, 10.882206, 0.0], [0.083118, 4.985362, 10.429307], [0.083118, 4.985362, 13.482416], [0.083118, 4.985362, 16.535525], [0.083118, 4.985362, 19.588634], [2.998221, 7.214957, 13.482416], [2.998221, 7.214957, 16.535525], [2.998221, 7.214957, 19.588634]]}, "structure_after_relaxing_A": {"symbols": ["O", "O", "O", "O", "O", "O", "O", "O", "O", "O", "O", "O", "O", "O", "O", "O", "O", "O", "O", "O", "O", "O", "O", "O", "O", "O", "O", "O", "O", "O", "O", "O", "O", "O", "O", "O", "O", "O", "O", "O", "O", "O", "Al", "Al", "Al", "Al", "Al", "Al", "Al", "Ga", "Ga", "Ga", "Ga", "Ga", "Ga", "Ga", "Ga", "Ga", "Ga", "Ga", "Ga", "Ga", "Ga", "Ga", "Ga", "Ga", "Ga", "Ga", "Ga", "Ga", "O", "O", "O", "O", "O", "O", "O", "O", "O", "O", "O", "O", "O", "O", "O", "O", "O", "O", "O", "O", "O", "O", "O", "O", "O", "O", "O", "O", "O", "O", "O", "O", "O", "O", "O", "O", "O", "O", "O", "O", "O", "O", "In", "In", "In", "Ga", "Ga", "Ga", "Ga", "Al", "Al", "Al", "Al", "Al", "Al", "Al", "Ga", "Ga", "Ga", "Ga", "Ga", "Ga", "Ga", "Ga", "Ga", "Ga", "Ga", "Ga", "Ga", "Ga"], "cell": [[5.772, 0.0, 0.0], [-2.766416, 11.967415, 0.0], [0.0, 0.0, 21.115189]], "positions": [[0.194688, 1.891097, -0.093826], [0.178902, 1.980762, 2.957999], [0.175509, 1.991328, 5.959604], [0.209995, 1.90438, 9.006438], [2.800755, 2.142654, 2.970279], [2.806926, 2.151566, 5.959604], [2.78093, 2.106398, 8.978048], [0.121303, 5.984575, -0.002132], [0.100844, 5.994668, 2.973402], [0.10318, 5.99432, 5.959604], [0.124656, 6.034353, 8.922305], [2.888819, 5.960874, 2.979817], [2.902404, 5.973095, 5.959604], [2.893631, 5.969341, 8.958004], [0.23605, 9.899819, -0.069639], [0.202191, 9.821631, 2.97446], [0.198658, 9.815849, 5.959604], [0.206707, 9.839933, 8.932827], [2.82458, 9.995878, 2.965743], [2.830075, 9.976087, 5.959604], [2.835339, 9.986801, 8.961692], [4.275922, 0.03203, 1.467321], [4.273769, 0.023137, 4.469703], [4.282012, 0.033297, 7.456562], [1.632332, 3.926228, 1.477513], [1.646821, 3.949729, 4.469703], [1.640738, 3.939961, 7.444353], [1.564197, 3.836424, 10.311078], [4.159542, 4.058049, 1.512653], [4.175203, 4.066137, 4.469703], [4.177141, 4.060395, 7.419232], [-1.208671, 7.925682, 1.538854], [-1.169619, 7.901279, 4.469703], [-1.174101, 7.904686, 7.439591], [-1.16771, 7.961415, 10.375067], [1.3801, 8.046968, 1.51856], [1.358763, 8.017686, 4.469703], [1.363958, 8.027551, 7.445358], [-1.274293, 11.920499, 1.466184], [-1.268184, 11.944279, 4.469703], [-1.264763, 11.933803, 7.452037], [-1.288294, 11.946094, 10.458492], [2.982817, 4.063398, 0.048167], [3.000753, 4.089123, 2.995989], [3.008818, 4.107579, 5.959604], [2.990367, 4.070411, 8.872717], [0.000342, 7.874522, 2.993221], [-0.003234, 7.859837, 5.959604], [0.01304, 7.903375, 8.908338], [1.381794, 1.898411, 1.442551], [1.402779, 1.937802, 4.469703], [1.390499, 1.909058, 7.47337], [1.627142, 10.05537, 1.449281], [1.602805, 10.029614, 4.469703], [1.609874, 10.04927, 7.460618], [1.629451, 10.060126, 10.47784], [4.331678, 1.058445, -0.058669], [4.34488, 1.084768, 2.968702], [4.347768, 1.091275, 5.959604], [4.344293, 1.085907, 8.964488], [-1.337329, 10.876264, 2.973047], [-1.342184, 10.876141, 5.959604], [-1.337161, 10.887798, 8.960766], [0.021867, 4.911482, 1.491261], [0.035186, 4.922691, 4.469703], [0.031507, 4.930523, 7.450902], [2.956279, 7.021718, 1.483713], [2.970398, 7.044724, 4.469703], [2.968467, 7.041744, 7.454431], [2.981191, 7.112992, 10.405915], [0.190446, 1.872489, 11.967279], [0.171809, 1.810288, 15.008971], [0.173654, 1.858344, 18.060734], [2.694605, 1.930276, 11.960351], [2.675808, 1.897706, 15.008971], [2.687609, 1.916184, 18.057808], [2.774616, 2.095873, -0.063672], [0.136239, 5.955214, 11.934558], [0.181866, 6.014637, 15.008971], [0.133491, 5.958772, 18.094805], [2.928876, 6.187502, 11.982911], [2.946693, 6.194061, 15.008971], [2.918045, 6.171093, 18.03346], [2.88853, 5.979585, -0.042982], [0.243142, 9.914656, 11.995819], [0.265104, 9.949317, 15.008971], [0.257859, 9.932759, 18.0707], [2.814016, 10.005246, 12.032742], [2.777436, 10.023862, 15.008971], [2.776932, 10.037702, 18.047013], [2.805603, 10.00541, -0.103399], [1.504949, 11.975736, 10.449004], [1.501729, 11.921961, 13.480586], [1.499781, 11.920246, 16.535525], [1.499286, 11.925645, 19.579753], [1.500685, 3.773296, 13.466275], [1.480018, 3.764707, 16.535525], [1.557027, 3.822836, 19.7064], [4.26488, 4.021465, 10.22381], [4.367316, 3.952883, 13.460473], [4.372297, 3.967976, 16.535525], [4.244498, 4.016481, 19.796237], [-1.145203, 8.015127, 13.478048], [-1.148231, 8.035661, 16.535525], [-1.195501, 7.973117, 19.591645], [1.379005, 8.072457, 10.394809], [1.409207, 8.171885, 13.485474], [1.420846, 8.184318, 16.535525], [1.411167, 8.135185, 19.576498], [-1.313669, 11.93054, 13.494599], [-1.321765, 11.905111, 16.535525], [-1.291084, 11.954979, 19.567136], [3.01476, 4.085899, 11.894219], [2.983917, 4.059892, 15.008971], [3.008809, 4.066903, 18.111641], [0.009289, 7.917801, 11.928051], [0.043021, 7.973204, 15.008971], [0.026223, 7.930617, 18.081625], [-0.011041, 7.909801, 0.006384], [1.367276, 1.858876, 10.474393], [1.314073, 1.818605, 13.499545], [1.298244, 1.787594, 16.535525], [1.35517, 1.85444, 19.555777], [1.611748, 10.077496, 13.504249], [1.621227, 10.091462, 16.535525], [1.608554, 10.064387, 19.547988], [4.331848, 1.015455, 11.981481], [4.304258, 0.979002, 15.008971], [4.320369, 0.983877, 18.056781], [-1.349626, 10.903249, 11.978648], [-1.36424, 10.882206, 15.008971], [-1.359984, 10.88599, 18.063603], [-1.355878, 10.891357, -0.055142], [0.061965, 4.93814, 10.386297], [0.085147, 4.970137, 13.486173], [0.083118, 4.985362, 16.535525], [0.050142, 4.916127, 19.631998], [2.990973, 7.219468, 13.490592], [2.998221, 7.214957, 16.535525], [2.962599, 7.107734, 19.607541]]}}, "run_times": ["r²SCAN relaxation of a strained layer in the DFT code, 2 runs (20 atoms): 36 to 71 s each on 16 vCPUs (AMD EPYC).", "r²SCAN bands and permittivity of a strained layer in the DFT code, 2 runs (20 atoms): 63 to 91 s each on 16 vCPUs (AMD EPYC).", "r²SCAN, HSE06, dielectric-dependent hybrid and spin–orbit levels of a strained layer in the DFT code, 2 runs (20 atoms): 73 to 76 s each on 16 vCPUs (AMD EPYC).", "r²SCAN relaxation of the superlattice (140 atoms): 112 s on 16 vCPUs (AMD EPYC)."]}